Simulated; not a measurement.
{"formula": "PuGa3", "space_group": "P6_3/mmc", "property": "orbital make-up of the electronic states", "method": {"name": "r²SCAN, with Löwdin's projections of the states", "program": "our DFT code", "known_error": "In our tests on 61 crystals, our DFT code and VASP agreed within 0.05 eV on a centre and 1 point on a share nine times in ten, but another choice of orbitals often changes a share by 10 to 60% of itself, and typically moves a centre by 0.1 eV, or by 0.3 for an early metal's d and 0.7 for a metal's p."}, "notes": ["Our DFT code projects the states on free atoms' orbitals, made orthogonal by Löwdin's method, and our own script averages over energy, so counts and shares are approximate.", "A shell's centre is the mean energy of the middle 80% of its filled states, over all its element's atoms, and its marks are the means around their 10% and 90% points. Its count includes its share of the bonds, so a formally empty shell has one too.", "Energies are from the Fermi level, and states are counted down to −12 eV, or −17 for Pu 6d, Ga 4s and Ga 4p. A shell may have gaps between its marks, so its centre is a mean and needn't be a level. Weight in a distant band can pull a mark far out, and the centre too.", "In reality the 5f states of Pu are much changed by spin–orbit coupling and by correlation, which are left out, so their figures are only a rough guide.", "Densities of states are of both spins, and are converged to about 5%, except beside narrow peaks and in dips. Those at the Fermi level are averaged over about 0.1 eV, so beside a steep edge they take in its tail.", "The rest of the states lies in shells that aren't named, such as most elements' outer s, or in no orbital, as between the atoms. Most metals' empty p shells aren't projected on, so their neighbours' counts and shares take in part of that weight.", "The d shell of Pu is wide enough to take in part of the neighbours' states, so its weight in the filled states and at the Fermi level can be too high.", "The remaining notes are on the crystal's structure and ground state.", "A partly filled 5f shell has several states in r²SCAN, and a calculation can end in one that is up to 0.1 eV per atom above the lowest, with another gap and another ranking of the magnetic orders. In our tests, r²SCAN's volumes for metals with moments on plutonium ran from 6% too small to 10% too large.", "The ground state's moments on plutonium are the spins alone, without the orbital moments that spin–orbit coupling brings. The real moments on plutonium, and their order, may be quite different, and in many such metals they vanish.", "DFT can miss strong correlation in the 5f bands of plutonium, so the real states at the Fermi level may be quite different.", "r²SCAN can give a metal moments that are too large, or that the real one lacks, and can choose the wrong order."], "caution": "The crystal's structure or ground state is in some doubt; see the notes after the results.", "values": {"filled_shells": {"Pu 6d": {"electrons_per_atom": 2.7, "centre_eV": -2.86, "lower_mark_eV": -7.2, "upper_mark_eV": -0.5}, "Pu 5f": {"electrons_per_atom": 5.4, "centre_eV": -0.85, "lower_mark_eV": -1.7, "upper_mark_eV": -0.2}, "Ga 4s": {"electrons_per_atom": 1.0, "centre_eV": -5.89, "lower_mark_eV": -9.7, "upper_mark_eV": -2.3}, "Ga 4p": {"electrons_per_atom": 1.8, "centre_eV": -3.11, "lower_mark_eV": -8.1, "upper_mark_eV": -0.6}}, "states_at_the_fermi_level_per_eV_per_atom": 0.67, "mean_states_per_eV_per_atom_in_ranges_from_the_fermi_level": {"−1.5 to 0 eV": 1.25, "−0.3 to 0 eV": 0.94, "0 to 0.3 eV": 0.7, "0 to 1.5 eV": 0.55}, "shares_at_the_fermi_level_percent": {"Pu 5f": 61, "Ga 4p": 21, "Pu 6d": 13, "Ga 4s": 4, "the rest": 1}, "states_at_the_fermi_level_per_eV_per_atom_of_its_element": {"Pu 6d": 0.34, "Pu 5f": 1.65, "Ga 4s": 0.032, "Ga 4p": 0.19}}, "structure": {"cell": {"a": 6.31, "c": 4.523}, "sites": [["Pu", "2c", "1/3", "2/3", 0.25], ["Ga", "6h", 0.8531, 0.7062, 0.25]], "relaxed_in": "r²SCAN", "starting_structure": "a calculated one from the Materials Project"}, "ground_state": {"method": "r²SCAN", "program": "our DFT code", "energy_above_hull_meV_per_atom": 0, "magnetic_order": "antiferromagnetic"}, "notes_on_the_results": {"notes": ["Within 1.5 eV of the Fermi level the density of states, per eV and atom and averaged over about 0.1 eV, is highest (1.65) at −1.15 eV. It stays above half of that from −1.83 to −0.12 eV, which reaches beyond those 1.5 eV. Within 1.5 eV of the Fermi level it is lowest (0.32) at +1.10 eV.", "The remaining notes are on the crystal's structure and ground state.", "In its magnetic order, a distortion strains the crystal by up to 0.4% and shifts atoms by up to 0.02 Å, which is averaged out in the structure that is given.", "Spin–orbit coupling takes the ground state's density of states at the Fermi level from 0.67 to 0.98 per eV per atom. So large a change may come from a sharp peak, and is then unreliable."]}, "run_times": {"this_property": ["Our DFT code, r²SCAN single point with density of states (16 atoms, 192 k-points, 990-point k-mesh for the density of states, spin-polarised): 93 s on 16 vCPUs (AMD EPYC)."]}}